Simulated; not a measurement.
{"formula": "Sr2Rh3Bi4", "space_group": "Fmmm", "property": "Bader charges", "method": {"name": "r²SCAN+rVV10, with Bader's analysis of the density", "program": "our DFT code", "known_error": "In our tests on over 100 crystals, our DFT code's and VASP's mean charges of an element differed by 0.01 e in the median, and by about 0.3 e at most, in perchlorates, where our DFT code's match a calculation with all the electrons."}, "notes": ["Sites are numbered by element in the order of the structure's list, and are given only where an element's atoms differ by 0.05 e or more.", "A Bader charge is not an oxidation state: in a salt it's usually smaller, and in an alloy it also counts how the atoms share the space.", "Our own script averages the atoms' charges, and gives any maximum of the density on a bond between two like atoms of a non-metal or metalloid to those atoms.", "Electrons between the atoms, as in an electride, count as an atom's unless the density has a maximum there.", "The values leave out spin–orbit coupling.", "The remaining notes are on the crystal's structure and ground state.", "The magnetic orders were compared without spin–orbit coupling, which is strong on Rh, and can change which is lowest."], "caution": "The crystal's structure or ground state is in some doubt; see the notes after the results.", "values": {"mean_charges_e": {"Sr": 1.39, "Rh": -0.67, "Bi": -0.19}, "charges_of_unlike_sites_e": {"Rh1": -0.72, "Rh2": -0.64}, "mean_basin_volumes_Å3": {"Sr": 19.9, "Rh": 21.6, "Bi": 30.7}}, "structure": {"cell": {"a": 6.037, "b": 10.732, "c": 14.04}, "sites": [["Sr", "8i", 0, 0, 0.3757], ["Rh", "4a", 0, 0, 0], ["Rh", "8e", 0.25, 0.25, 0], ["Bi", "16m", 0, 0.1616, 0.1474]], "relaxed_in": "r²SCAN+rVV10", "starting_structure": "a calculated one from the Alexandria database"}, "ground_state": {"method": "r²SCAN+rVV10", "program": "our DFT code", "energy_above_hull_meV_per_atom": 51, "magnetic_order": "ferromagnetic", "kind_of_order_is_decided_in_this_method": false}, "notes_on_the_results": {"notes": ["The remaining notes are on the crystal's structure and ground state.", "The magnetic order is undecided, since the lowest states are too close to rank with confidence. DFT often gives a metal weak moments that the real one lacks, so this one's may not be real."]}, "run_times": {"this_property": ["Our DFT code, r²SCAN+rVV10 single point with Bader charges (9 atoms, 480 k-points, spin-polarised): 62 s on 16 vCPUs (AMD EPYC)."]}}